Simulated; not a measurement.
{"formula": "Nb3Sn", "space_group": "Pm-3n", "property": "the elastic constants, and the bulk, shear and Young's moduli", "method": {"name": "small strains, starting from the crystal as relaxed in r²SCAN+rVV10", "program": "our DFT code", "run_in": "r²SCAN+rVV10", "as_run": ["Our DFT code strained the relaxed crystal, in r²SCAN+rVV10."], "in_general": "The cell is strained slightly along each independent direction, its atoms are relaxed, and the elastic constants are read from the stresses, in the ground state's own method and magnetic order. The moduli are Hill's means for a dense polycrystal at 0 K. They say how a perfect crystal gives at first, and nothing of when it yields or breaks. Our DFT code, VASP or ABINIT gives the forces and stresses, and our own scripts fit the constants to them. Outside our DFT code they also relax the atoms, and they correct VASP's stress for its cutoff."}, "notes": ["Our DFT code strained the relaxed crystal, in r²SCAN+rVV10."], "caution": "Some of these results are doubtful; see the notes after them.", "values": {"bulk_modulus_in_GPa": null, "shear_modulus_in_GPa": null, "Young's_modulus_in_GPa": null}, "structure": {"cell": {"a": 5.289}, "sites": [["Nb", "6c", 0.25, 0, 0.5], ["Sn", "2a", 0, 0, 0]], "relaxed_in": "r²SCAN+rVV10", "starting_structure": "a measured one from the Crystallography Open Database"}, "notes_on_the_results": {"notes": ["Stiffness: no reliable result. A strained cell lies 1.3 meV per atom lower than it would if its stress were linear in the strain, so the stresses give no reliable elastic constants. That can happen where a strain lets an open shell's orbitals or spins settle into another state, or where the crystal is near an instability.", "A linear fit to the stresses all the same gives, in GPa, C₁₁ = 225, C₁₂ = 153, C₄₄ = 32.3 (atoms relaxed under strains of about 2%). Hill's mean of those gives a bulk modulus of 177 GPa and a shear modulus of 33.6 GPa. These numbers may be far off, and don't count as results."]}, "run_times": {"this_calculation": ["Our DFT code, r²SCAN+rVV10 relaxation in a fixed cell for the elastic constants, 5 runs (8 atoms, 13×13×13 k-mesh, spin-polarised): from 20 s (1 step) to 6.8 min (6 steps) on 16 vCPUs, summing to 19 min."]}}